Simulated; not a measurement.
{"material": "amorphous In₅₅Hf₂₉Sn₁₆ oxide", "family": "amorphous oxide semiconductors", "design": {"base": "In", "second": "Sn", "second_percent": 16, "third": "Hf", "third_percent": 29, "fourth": null, "fourth_percent": 0}, "nominal_atomic_percent": {"Hf": 10.64, "In": 20.18, "O": 63.3, "Sn": 5.87}, "method": "One cell of this glass, which learned potentials quenched from the melt and DFT then relaxed. One cell's values scatter about the glass's. Springs kept the hot anions from pairing. So fast a quench leaves more disorder than a real glass has, and the composition may really crystallise or unmix. VASP then calculated the cells in r²SCAN+rVV10 at one k-point, without spin. A cell counts as relaxed if no force is over 0.15 eV/Å. A learned potential proposes how the ions follow a strain or a field, and directions in which it slides are pinned. That can leave one cell's modulus a fifth too high. The moduli are Voigt's averages, an upper bound. Neighbours are counted within 1.32 times the cation's usual distance to its three nearest anions, and their means are over the cations. The mean bond length averages each kind of bond's median. The formation energy is from the elements' crystals and molecules, whose runs had their own cutoff and k-meshes, with no correction. The electrons' responses are plain r²SCAN's. ε∞ is from our DFT code, by perturbation theory on a 3×3×3 mesh, with the cells as VASP had relaxed them. The ions' part of κ is VASP's, with Born charges from a finite field at one k-point. The spectrum is VASP's, of independent electrons on a 3×3×3 mesh, with the empty bands raised by HSE06's shift. Tauc's line is fitted where α is 30,000 to 200,000 per cm, and no gap is given where it ends well below the cells' lowest transitions. The index is at 633 nm, from our DFT code's ε∞, with that spectrum's dispersion.", "check_against_measurements": {"summary": "Against measurements on dense films and bulk glasses of oxides and oxynitrides, this method's mean error, and its root-mean-square error in a change, were: density 1% low and 5% (45 cases); Young's modulus 18% low and 21% (29 cases); index 1% high and 3% (34 cases); dielectric constant κ 3% low and 37% (76 cases); Tauc gap 13% low and 23% (31 cases, and 1 with no value). Over amorphous materials of all sorts, they were 1% high and 2% for 50 bond lengths, and 1% high and 13% for 53 coordination numbers. No formation energy or thermal conductivity was compared. Those cases had ε∞ from VASP's finite field at one k-point, so the index and κ with our DFT code's ε∞ haven't been compared with measurements.", "properties": {"density": {"bar": "met", "least_change_taken_as_resolved": "12%"}, "Young's modulus": {"bar": "missed, with an error in a change of 21% (23% among films), against a bar of 11% and 64% for predicting no change", "least_change_taken_as_resolved": "26%"}, "refractive index": {"bar": "missed, with an error in a change of 4.1% among films, against a bar of 3.5% and 19% for predicting no change", "least_change_taken_as_resolved": "7%"}, "dielectric constant κ": {"bar": "missed, with an error in a change of 37% (45% among films), against a bar of 15% and 90% for predicting no change", "least_change_taken_as_resolved": "57%"}, "mean bond length": {"bar": "missed, with an error in a change of 2.7% among films, against a bar of 2% and 22% for predicting no change", "least_change_taken_as_resolved": "4%"}, "mean coordination number": {"bar": "missed, with an error in a change of 13% (15% among films), against a bar of 10% and 69% for predicting no change", "least_change_taken_as_resolved": "17%"}}}, "atoms_in_the_cell": {"Hf": 11, "In": 20, "O": 64, "Sn": 6}, "density_g_per_cm3": 7.707, "youngs_modulus_gpa": 134.291, "mean_coordination": 5.892, "mean_bond_length_angstrom": 2.128, "formation_energy_ev_per_atom": -2.422, "static_dielectric_constant": 17.377, "refractive_index": 2.127, "bulk_modulus_gpa": 137.883, "shear_modulus_gpa": 50.195, "electronic_dielectric_constant": 4.351, "hse06_gap_between_levels_at_gamma_ev": 3.006, "failures": [], "structure_from_the_learned_potential": {"cubic_cell_side_angstrom": 10.905, "positions_angstrom": {"Hf": [[0.37, 8.634, 1.014], [5.098, 2.534, 5.794], [1.771, 3.298, 3.508], [4.148, 4.607, 9.88], [2.689, 8.663, 4.151], [4.965, 10.332, 7.411], [2.695, 1.488, 8.717], [7.61, 4.932, 4.881], [0.834, 3.334, 0.315], [10.479, 9.473, 4.141], [10.175, 5.239, 2.693]], "In": [[5.449, 9.921, 1.782], [0.179, 9.306, 7.427], [6.77, 4.571, 7.829], [1.669, 1.248, 5.826], [10.704, 6.289, 5.656], [5.708, 1.26, 10.336], [8.786, 6.483, 10.254], [7.057, 10.617, 4.74], [3.006, 9.236, 9.955], [8.029, 9.515, 10.043], [5.962, 2.283, 2.662], [7.873, 7.981, 6.798], [10.542, 0.674, 9.544], [5.763, 7.33, 10.313], [7.84, 7.709, 2.853], [8.948, 0.516, 1.558], [2.708, 4.458, 6.776], [1.116, 6.345, 9.33], [10.406, 3.901, 7.733], [4.583, 5.644, 3.909]], "O": [[0.881, 7.996, 4.98], [4.054, 0.028, 9.233], [6.038, 1.104, 6.925], [5.702, 3.828, 4.129], [9.902, 7.637, 7.145], [7.793, 1.283, 3.138], [5.437, 1.12, 4.352], [0.934, 5.479, 7.261], [8.515, 4.735, 9.076], [5.973, 5.356, 9.559], [4.008, 2.603, 9.847], [9.655, 2.034, 8.158], [9.289, 4.796, 6.215], [6.539, 6.231, 3.614], [4.662, 0.957, 1.373], [3.114, 4.678, 2.749], [3.711, 9.995, 3.034], [8.704, 8.99, 4.919], [0.451, 10.488, 5.721], [1.242, 9.319, 2.841], [10.199, 0.44, 3.262], [0.698, 5.047, 4.129], [9.704, 8.642, 2.334], [6.607, 9.282, 3.248], [7.157, 10.82, 0.603], [4.457, 5.967, 0.513], [9.216, 10.327, 8.352], [8.929, 5.016, 0.921], [7.549, 7.766, 8.975], [9.616, 2.12, 0.206], [4.658, 8.395, 8.497], [0.113, 3.489, 2.183], [2.283, 4.75, 0.024], [8.776, 3.766, 3.63], [1.838, 8.132, 8.252], [3.145, 3.246, 5.133], [3.473, 7.263, 3.024], [8.514, 0.897, 5.774], [9.941, 10.165, 0.15], [3.56, 0.973, 6.802], [1.276, 1.809, 10.115], [7.023, 3.36, 6.168], [2.093, 7.608, 0.063], [0.604, 6.545, 1.788], [4.727, 8.893, 0.222], [9.088, 6.346, 4.006], [1.607, 2.748, 7.511], [6.437, 9.429, 6.39], [2.235, 2.403, 1.582], [4.649, 3.818, 7.474], [1.822, 10.253, 0.528], [1.323, 10.782, 8.469], [6.629, 10.705, 8.89], [3.589, 9.096, 6.015], [2.132, 1.234, 3.779], [3.196, 5.83, 8.572], [6.532, 2.919, 0.765], [10.497, 7.609, 10.221], [6.887, 6.172, 6.421], [0.248, 2.604, 5.04], [7.52, 7.708, 0.663], [0.086, 4.513, 9.71], [7.118, 2.457, 9.146], [3.502, 6.203, 5.706]], "Sn": [[7.912, 1.078, 7.734], [9.4, 2.002, 4.343], [3.464, 7.454, 7.233], [2.659, 0.481, 2.007], [2.665, 6.2, 1.46], [8.174, 3.474, 10.658]]}}, "structure_relaxed_by_dft": {"cubic_cell_side_angstrom": 10.891, "positions_angstrom": {"Hf": [[0.378, 8.632, 0.998], [5.076, 2.531, 5.81], [1.758, 3.272, 3.516], [4.153, 4.579, 9.833], [2.694, 8.627, 4.154], [4.962, 10.317, 7.391], [2.693, 1.495, 8.702], [7.584, 4.925, 4.874], [0.815, 3.32, 0.319], [10.463, 9.467, 4.124], [10.162, 5.262, 2.699]], "In": [[5.447, 9.911, 1.78], [0.168, 9.289, 7.418], [6.783, 4.577, 7.822], [1.647, 1.223, 5.849], [10.687, 6.284, 5.653], [5.695, 1.241, 10.337], [8.807, 6.473, 10.22], [7.067, 10.603, 4.726], [3.029, 9.216, 9.949], [8.018, 9.491, 10.022], [5.923, 2.275, 2.673], [7.864, 7.969, 6.776], [10.535, 0.67, 9.53], [5.765, 7.301, 10.291], [7.825, 7.675, 2.805], [8.928, 0.528, 1.553], [2.689, 4.473, 6.754], [1.129, 6.354, 9.31], [10.38, 3.908, 7.747], [4.562, 5.613, 3.881]], "O": [[0.876, 7.981, 4.943], [4.045, 0.022, 9.214], [6.025, 1.115, 6.945], [5.694, 3.826, 4.148], [9.891, 7.611, 7.154], [7.774, 1.298, 3.129], [5.434, 1.117, 4.375], [0.921, 5.482, 7.262], [8.522, 4.713, 9.066], [6.001, 5.306, 9.585], [4.01, 2.58, 9.85], [9.651, 2.029, 8.15], [9.254, 4.797, 6.219], [6.522, 6.212, 3.585], [4.63, 0.953, 1.385], [3.096, 4.64, 2.723], [3.733, 9.952, 3.047], [8.704, 8.998, 4.937], [0.434, 10.459, 5.708], [1.264, 9.365, 2.837], [10.193, 0.453, 3.245], [0.695, 5.046, 4.14], [9.714, 8.602, 2.333], [6.662, 9.29, 3.206], [7.146, 10.818, 0.593], [4.453, 5.952, 0.488], [9.206, 10.309, 8.339], [8.91, 5.033, 0.934], [7.539, 7.729, 8.946], [9.612, 2.146, 0.214], [4.674, 8.381, 8.476], [0.113, 3.522, 2.188], [2.307, 4.699, 0.003], [8.766, 3.772, 3.63], [1.842, 8.142, 8.227], [3.149, 3.267, 5.125], [3.459, 7.237, 3.0], [8.504, 0.913, 5.773], [9.931, 10.159, 0.158], [3.563, 0.995, 6.794], [1.275, 1.807, 10.096], [7.01, 3.342, 6.175], [2.09, 7.594, 0.054], [0.615, 6.538, 1.773], [4.74, 8.873, 0.22], [9.055, 6.351, 4.016], [1.603, 2.767, 7.511], [6.419, 9.411, 6.361], [2.163, 2.34, 1.609], [4.623, 3.824, 7.504], [1.814, 10.223, 0.509], [1.315, 10.799, 8.404], [6.617, 10.664, 8.871], [3.574, 9.107, 6.01], [2.179, 1.222, 3.824], [3.206, 5.852, 8.553], [6.506, 2.934, 0.791], [10.493, 7.636, 10.187], [6.838, 6.169, 6.403], [0.25, 2.59, 5.028], [7.527, 7.709, 0.637], [0.082, 4.545, 9.724], [7.125, 2.43, 9.169], [3.482, 6.227, 5.672]], "Sn": [[7.903, 1.084, 7.732], [9.382, 2.006, 4.335], [3.466, 7.459, 7.218], [2.625, 0.428, 2.044], [2.668, 6.17, 1.435], [8.141, 3.484, 10.67]]}}, "run_times": ["r²SCAN response to a field in our DFT code, 4 runs (98 to 101 atoms): 32 to 36 s each on one H100."]}